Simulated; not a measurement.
{"formula": "IBrCl5", "space_group": "C2", "property": "Bader charges", "method": {"name": "r²SCAN+rVV10, with Bader's analysis of the density", "program": "our DFT code", "known_error": "In our tests on over 100 crystals, our DFT code's and VASP's mean charges of an element differed by 0.01 e in the median, and by about 0.3 e at most, in perchlorates, where our DFT code's match a calculation with all the electrons."}, "notes": ["Sites are numbered by element in the order of the structure's list, and are given only where an element's atoms differ by 0.05 e or more.", "A Bader charge is not an oxidation state: in a salt it's usually smaller, and in an alloy it also counts how the atoms share the space.", "Our own script averages the atoms' charges, and gives any maximum of the density on a bond between two like atoms of a non-metal or metalloid to those atoms.", "The values leave out spin–orbit coupling.", "The remaining notes are on the crystal's structure and ground state.", "The gap of a halide in r²SCAN+rVV10 is typically 25 to 35% too narrow, by our tests."], "structure": {"cell": {"a": 9.748, "b": 12.311, "c": 7.595, "beta": 100.91}, "sites": [["I", "2a", 0, 0, 0], ["I", "2b", 0, 0.1688, 0.5], ["Br", "4c", 0.0041, 0.5694, 0.7511], ["Cl", "2a", 0, 0.4494, 0], ["Cl", "2b", 0, 0.6873, 0.5], ["Cl", "4c", 0.1116, 0.8702, 0.8483], ["Cl", "4c", 0.1235, 0.1675, 0.8393], ["Cl", "4c", 0.1617, 0.3099, 0.4394], ["Cl", "4c", 0.166, 0.0281, 0.4456]], "relaxed_in": "r²SCAN+rVV10", "starting_structure": "a calculated one from the Alexandria database"}, "values": {"mean_charges_e": {"I": 1.49, "Br": 0.19, "Cl": -0.34}, "charges_of_unlike_sites_e": {"I1": 1.21, "I2": 1.76, "Cl1": -0.2, "Cl2": -0.18, "Cl3": -0.31, "Cl4": -0.37, "Cl5": -0.39, "Cl6": -0.41}, "mean_basin_volumes_Å3": {"I": 22.7, "Br": 34.7, "Cl": 31.2}}, "ground_state": {"method": "r²SCAN+rVV10", "program": "our DFT code", "energy_above_hull_meV_per_atom": 57, "magnetic_order": "none"}, "notes_on_the_results": {"notes": ["The basins leave out 5% of the cell, where the density is under 0.001 electrons per bohr³."]}, "run_times": {"this_property": ["Our DFT code, r²SCAN+rVV10 single point with Bader charges (14 atoms, 80 k-points): 23 s on 16 vCPUs (Intel Xeon)."]}}